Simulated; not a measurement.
{"formula": "BiMn2Cl8", "space_group": "P-1", "property": "magnetic ground state among collinear orders", "method": {"name": "r²SCAN+U+rVV10 (U = 1.7 eV on Mn)", "program": "dft", "known_error": "On oxides and halides with a U in our tests, it told rightly whether a magnet has a net moment or is an antiferromagnet in 158 of 184, missed measured ordered moments by 0.3 μB on average, and gave an order to 10 of 11 that really have none. Its competing phases and elements may have used any of our builds. Put on one zero, their energies agreed within 0.13 meV per atom in nine of ten, but about one magnetic run in fifty ended in another state."}, "notes": ["The moments are spins alone, and a site's is that within a sphere whose radius is about 0.4 of its atom's shortest bond.", "A label such as Cl2 counts that element's sites, in the structure's order.", "The values with spin–orbit coupling rest on a further run, with no atom moved and the spins started along c. All the others leave it out.", "In our tests on five chlorides and bromides, the gap in r²SCAN with a U was up to 1.5 eV too narrow."], "caution": "Some of these results are doubtful; see the notes after them.", "values": {"magnetic_order": "antiferromagnetic", "kind_of_order_is_decided_in_this_method": true, "net_moment_μB_per_formula_unit": 0.0, "site_moments_μB": {"Mn": [4.13, -4.13], "Cl2": [0.06, -0.06], "Cl3": [0.06, -0.06]}, "with_spin_orbit": {"sizes_of_spin_moments_μB": {"Mn": 4.13}}, "without_it_on_the_same_k_points": {"sizes_of_spin_moments_μB": {"Mn": 4.13}}, "list_of_orders": [{"order": "the ground state's order (spins opposed in none of the Mn–Mn pairs at 3.69 Å, all at 3.78 Å, all at 6.43 Å and none at 7.84 Å)", "energy_meV_per_magnetic_atom": -3.9}, {"order": "spins opposed in none of the Mn–Mn pairs at 3.69 Å, all at 3.78 Å, all at 6.43 Å and all at 7.84 Å", "energy_meV_per_magnetic_atom": -3.2}, {"order": "spins opposed in none of the Mn–Mn pairs at 3.69 Å, all at 3.78 Å, none at 6.43 Å and all at 7.84 Å", "energy_meV_per_magnetic_atom": -1.0}, {"order": "spins opposed in none of the Mn–Mn pairs at 3.69 Å, all at 3.78 Å, none at 6.43 Å and none at 7.84 Å", "energy_meV_per_magnetic_atom": -0.9}, {"order": "parallel spins", "energy_meV_per_magnetic_atom": 0}, {"order": "spins opposed in all of the Mn–Mn pairs at 3.69 Å, all at 3.78 Å, all at 6.43 Å and all at 7.84 Å", "energy_meV_per_magnetic_atom": 35}]}, "structure": {"cell": {"a": 3.784, "b": 8.884, "c": 8.976, "alpha": 91.03, "beta": 99.43, "gamma": 94}, "sites": [["Bi", "1a", 0, 0, 0], ["Mn", "2i", 0.2368, 0.3333, 0.4028], ["Cl", "2i", 0.102, 0.2803, 0.1379], ["Cl", "2i", 0.2318, 0.8232, 0.5295], ["Cl", "2i", 0.3327, 0.4639, 0.6508], ["Cl", "2i", 0.446, 0.1081, 0.8143]], "relaxed_in": "r²SCAN+U+rVV10 (U = 1.7 eV on Mn)", "starting_structure": "a calculated one from the Alexandria database"}, "ground_state": {"method": "r²SCAN+U+rVV10", "program": "dft", "energy_above_hull_meV_per_atom": 58}, "notes_on_the_results": {"notes": ["By their coarse meshes of k-points, the list's energies can be several meV off.", "Spins are parallel out to 3.69 Å, and opposed in all of the Mn–Mn pairs at 3.78 Å and in all at 4.08 Å. The spins form (1 0 −1) layers 1.2 to 2.4 Å apart, two up and two down.", "This is the lowest state found from 23 collinear starts. The list's distances and energies, per Mn, are from rougher runs with fewer k-points, on the structure relaxed from parallel spins. With the two compared states relaxed and with the full k-points, this state lies 4.3 meV per Mn below parallel spins. The list leaves out further states, from +1.2 up.", "The electrons with a U may settle in several states, and this is the lowest that a search found in this cell."]}}